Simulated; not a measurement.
{"formula": "Cu10ZnFe4Sn5S20", "space_group": "I-42m", "property": "orbital make-up of the electronic states", "method": {"name": "r²SCAN, with Löwdin's projections of the states", "program": "our DFT code", "known_error": "In our tests on 61 crystals, our DFT code and VASP agreed within 0.05 eV on a centre and 1 point on a share nine times in ten, but another choice of orbitals often changes a share by 10 to 60% of itself, and typically moves a centre by 0.1 eV, or by 0.3 for an early metal's d and 0.7 for a metal's p."}, "notes": ["Our DFT code projects the states on free atoms' orbitals, made orthogonal by Löwdin's method, and our own script averages over energy, so counts and shares are approximate.", "A shell's centre is the mean energy of the middle 80% of its filled states, over all its element's atoms, and its marks are the means around their 10% and 90% points. Its count includes its share of the bonds, so a formally empty shell has one too.", "In our tests against measurement (in arXiv:1505.05245 and arXiv:2007.11150), r²SCAN put the d states of Zn and Cd 1.6 to 3.2 eV too high.", "Energies are from the valence-band top, and states are counted down to −12 eV, or −17 for Zn 3d, Sn 5s, Sn 5p and S 3p. A shell may have gaps between its marks, so its centre is a mean and needn't be a level. Weight in a distant band can pull a mark far out, and the centre too.", "The shares of the highest filled and the lowest empty state are means over any states that are degenerate with them. Those within 0.3 eV can differ, since a flatter band nearby can outweigh that state.", "The rest of the states lies in shells that aren't named, such as most elements' outer s, or in no orbital, as between the atoms. Most metals' empty p shells aren't projected on, so their neighbours' counts and shares take in part of that weight.", "These states are calculated without spin–orbit coupling, which would split Sn 5p.", "The remaining notes are on the crystal's structure and ground state.", "r²SCAN can choose the wrong magnetic order, or give one to a crystal that really has none."], "caution": "The crystal's structure or ground state is in some doubt; see the notes after the results.", "structure": {"cell": {"a": 5.439, "c": 53.36}, "sites": [["Cu", "4d", 0, 0.5, 0.25], ["Cu", "8h", 0, 0.5, 0.0505], ["Cu", "8h", 0, 0.5, 0.1502], ["Zn", "2a", 0, 0, 0], ["Fe", "4e", 0, 0, 0.2001], ["Fe", "4e", 0, 0, 0.3997], ["Sn", "2b", 0, 0, 0.5], ["Sn", "4e", 0, 0, 0.1004], ["Sn", "4e", 0, 0, 0.2999], ["S", "8i", 0.2389, 0.2389, 0.1737], ["S", "8i", 0.239, 0.239, 0.7735], ["S", "8i", 0.2387, 0.2387, 0.3733], ["S", "8i", 0.2396, 0.2396, 0.5739], ["S", "8i", 0.2424, 0.2424, 0.9732]], "relaxed_in": "r²SCAN", "starting_structure": "a calculated one from the Materials Project"}, "values": {"filled_shells": {"Cu 3d": {"electrons_per_atom": 9.7, "centre_eV": -2.08, "lower_mark_eV": -4.2, "upper_mark_eV": -0.9}, "Zn 3d": {"electrons_per_atom": 10.0, "centre_eV": -7.55, "lower_mark_eV": -7.8, "upper_mark_eV": -6.7}, "Fe 3d": {"electrons_per_atom": 6.4, "centre_eV": -3.16, "lower_mark_eV": -5.3, "upper_mark_eV": -0.5}, "Sn 5s": {"electrons_per_atom": 1.3, "centre_eV": -8.95, "lower_mark_eV": -14.8, "upper_mark_eV": -3.6}, "Sn 5p": {"electrons_per_atom": 2.0, "centre_eV": null, "lower_mark_eV": null, "upper_mark_eV": -2.0}, "S 3p": {"electrons_per_atom": 4.8, "centre_eV": -4.31, "lower_mark_eV": -6.4, "upper_mark_eV": -1.2}}, "shares_within_0.3_eV_of_the_valence_band_top_percent": {"Fe 3d": 54, "S 3p": 20, "Cu 3d": 17, "Sn 5p": 3, "Sn 5s": 2, "the rest": 4}, "shares_within_0.3_eV_of_the_conduction_band_bottom_percent": {"Fe 3d": 61, "S 3p": 16, "Sn 5s": 8, "Cu 3d": 4, "Sn 5p": 1, "the rest": 9}, "shares_of_the_highest_filled_state_percent": {"Fe 3d": 79, "S 3p": 8, "Cu 3d": 6, "Sn 5p": 3, "the rest": 4}, "shares_of_the_lowest_empty_state_percent": {"S 3p": 28, "Sn 5s": 21, "Fe 3d": 20, "Cu 3d": 6, "the rest": 25}}, "ground_state": {"method": "r²SCAN", "program": "our DFT code", "energy_above_hull_meV_per_atom": 17, "magnetic_order": "antiferromagnetic"}, "notes_on_the_results": {"notes": ["Part of Sn 5p lies far down, among the s bands, which pull its lower mark down to −14.1 eV, and can pull its centre too, which comes out at −6.69 eV, so neither is given as a value.", "The remaining notes are on the crystal's structure and ground state.", "Without a U, the gap in r²SCAN of a compound with moments on an open d shell can be several times too narrow."]}, "run_times": {"this_property": ["Our DFT code, r²SCAN single point with density of states (80 atoms, 4×4×4 k-mesh, 8×8×8 k-mesh for the density of states, spin-polarised): 79 min on 32 vCPUs (Intel Xeon)."]}}